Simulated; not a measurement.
{"formula": "Pb2ScInBr8", "space_group": "P2/m", "property": "relaxed structure and formation energy", "method": {"name": "r²SCAN+rVV10", "program": "dft"}, "notes": ["A learned potential took the relaxation's first steps, and DFT finished it. No distortion of lower symmetry was looked for, except any that an order of spins or orbitals brings, so the crystal may be unstable against one.", "The values with spin–orbit coupling rest on a further run, with no atom moved. All the others leave it out. In our tests on four compounds of Pb, formation energies lay 0.12 eV per atom below measured enthalpies on average without the coupling, and 0.03 below with it.", "The hull is built from a list of measured and predicted phases of these elements, in the same method. Most of those were relaxed by a learned potential and then loosely by DFT, which in a few left the potential's cell as it was.", "In our tests the cohesive energies of 22 transition metals missed by 0.4 eV per atom on average, and a compound carries its elements' errors in proportion.", "Without spin–orbit coupling, which lowers free atoms of Tl, Pb, Bi and Po, the cohesive energy is too high.", "A label such as Br1 counts that element's sites, in the structure's order.", "Our list of phases has no other structure of this formula, so none was compared.", "Without spin–orbit coupling, the gap in r²SCAN+rVV10 of a compound of Pb, Bi or Po can be far wider than the real one, as it is in PbTe and Bi₂Te₃.", "With spin–orbit coupling a gap in r²SCAN+rVV10 is usually too narrow, so it needn't be nearer the real one than the gap without."], "structure": {"cell": {"a": 6.596, "b": 8.926, "c": 7.007, "beta": 91.2}, "sites": [["Pb", "2i", 0, 0.2452, 0], ["Sc", "1g", 0.5, 0, 0.5], ["In", "1h", 0.5, 0.5, 0.5], ["Br", "2m", 0.2825, 0, 0.8204], ["Br", "2n", 0.2426, 0.5, 0.8698], ["Br", "4o", 0.2579, 0.2112, 0.3603]], "relaxed_in": "r²SCAN+rVV10", "before_relaxation": {"source": "a calculated one from the Alexandria database", "space_group": "P2/m", "cell": {"a": 6.751, "b": 9.101, "c": 7.132, "beta": 91.26}, "sites": [["Pb", "2i", 0, 0.2455, 0], ["Sc", "1g", 0.5, 0, 0.5], ["In", "1h", 0.5, 0.5, 0.5], ["Br", "2m", 0.2721, 0, 0.8104], ["Br", "2n", 0.231, 0.5, 0.8625], ["Br", "4o", 0.2698, 0.2097, 0.351]]}}, "values": {"formation_energy_eV_per_atom": -1.235, "energy_above_hull_meV_per_atom": 73, "cohesive_energy_eV_per_atom": 3.31, "band_gap_eV": 1.58, "gap_is_direct": false, "least_direct_gap_eV": 1.67, "density_g_per_cm3": 4.89, "volume_Å3_per_atom": 34.37, "magnetic_order": "none", "formation_energy_with_spin_orbit_eV_per_atom": -1.185, "band_gap_with_spin_orbit_eV": 1.38, "least_direct_gap_with_spin_orbit_eV": 1.53, "dimensions_of_bonding": 3, "is_polar": false, "nearest_neighbours_Å": {"Sc–Br": 2.64, "Pb–Br": 2.94, "In–Br": 3.13}, "neighbours": {"Pb": "6 Br (2 at 2.94, 2 at 3.03 and 2 at 3.15 Å) [PbBr₆ octahedron, angles 78 to 97°]", "Sc": "6 Br (4 at 2.64 and 2 at 2.69 Å) [ScBr₆ octahedron]", "In": "6 Br (2 at 3.13 and 4 at 3.18 Å) [InBr₆ octahedron, angles 71 to 109°]", "Br1": "1 Sc at 2.69 Å and 2 Pb at 3.15 Å", "Br2": "2 Pb at 2.94 Å and 1 In at 3.13 Å", "Br3": "1 Sc at 2.64 Å, 1 Pb at 3.03 Å and 1 In at 3.18 Å"}, "lowest_mixture_of_other_formulas": [{"formula": "Pb2InBr5", "space_group": "P2_1/c", "share_of_atoms": 0.667, "formation_energy_eV_per_atom": -0.985, "structure_is_by_analogy": true}, {"formula": "ScBr3", "space_group": "R-3", "share_of_atoms": 0.333, "formation_energy_eV_per_atom": -1.954, "structure_is_by_analogy": true}], "energy_above_that_mixture_meV_per_atom": 73}, "notes_on_the_results": {"notes": ["Through its 6 Br, Pb shares edges with 2 Pb, and corners with 4 Sc and 4 In. Through its 6 Br, Sc shares edges with 2 In, and corners with 8 Pb. Through its 6 Br, In shares edges with 2 Sc, and corners with 8 Pb.", "The formation energy is relative to fcc Pb, hcp Sc (ferromagnetic in r²SCAN+rVV10, unlike the real metal; the moments lower that metal by about 40 meV per Sc atom), fcc In and solid Br₂.", "No moments survive from a start with parallel spins.", "The band gap is indirect, from a point near k = (0.19, 0.5, −0.19) to the zone-boundary point k = (0.5, 0.5, −0.5). The least direct gap lies at the zone-boundary point k = (0.5, 0.5, 0). Here k is in the reciprocal axes of the conventional cell."], "on_the_method": {"known_error": "On compounds with a large volume per atom in our tests, it missed measured formation enthalpies by 0.06 eV per atom and volumes by 1.7% on average. Its competing phases and elements may have used any of our builds. Put on one zero, their energies agreed within 0.13 meV per atom in nine of ten, but about one magnetic run in fifty ended in another state."}}, "run_times": {"relaxation_and_ground_state": ["The learned potential PET-MAD, first guess at the structure, which DFT may not use (12 atoms): 14 s on 4 vCPUs (Intel Xeon).", "r²SCAN+rVV10 single point, 2 runs (12 atoms): 13 s (16 k-points) and 22 s (24 k-points, spin-polarised) on 4 vCPUs (Intel Xeon).", "r²SCAN+rVV10 relaxation, 2 runs (12 atoms): 11 s (96 k-points, 2 steps) and 14 s (24 k-points, 7 steps) on 16 vCPUs (Intel Xeon).", "r²SCAN+rVV10 single point with band energies, 2 runs (12 atoms, 24 k-points): 9 s (bands at 53 k-points) and 14 s (bands at 70 k-points) on 16 vCPUs (Intel Xeon).", "r²SCAN+rVV10 single point with band energies (12 atoms, 24 k-points, bands at 20 k-points): 24 s on 4 vCPUs (Intel Xeon).", "r²SCAN+rVV10+SOC single point with band energies, 2 runs (12 atoms, 16 k-points): 12 s (with a search for the band edges over many further k-points) and 19 s (bands at 10 k-points) on 16 vCPUs (Intel Xeon).", "Together these used 26 vCPU-minutes."]}}